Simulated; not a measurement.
{"formula": "CsAlS3", "space_group": "Cc", "property": "effective masses", "method": {"name": "r²SCAN+rVV10 without spin–orbit coupling or phonons, as the bare bands' conductivity masses, averaged over each edge's carriers at 300 K", "program": "The DFT code and BoltzTraP2 26.3.1", "known_error": "In our tests against HSE06 with spin–orbit coupling, r²SCAN's mean masses were 8% off for the electrons of 12 semiconductors and 13% off for the holes of nine, which were mostly too light."}, "notes": ["A carrier's mass is the harmonic mean over directions.", "The distance to the next band is the least at one k-point, among the states within 0.1 eV of the edge.", "Coordinates of k are in the reciprocal axes of the conventional cell.", "The remaining notes are on the crystal's structure and ground state.", "The gap in r²SCAN+rVV10 is typically 20 to 30% too narrow, by our tests."], "values": {"electron_mass_mₑ": 2.7, "electron_masses_by_direction_mₑ": {"at 8° from the normal to the ab plane": 2.0, "along b": 2.8, "at 8° from a": 3.8}, "electron_density_of_states_mass_mₑ": 4.3, "effective_density_of_conduction_states_at_300_K_per_cm3": 2.2e+20, "conduction_bottom_at": "near k = (0.15, 0, 0.29)", "distance_to_the_next_conduction_band_eV": 0.02, "hole_mass_mₑ": 2.1, "hole_masses_by_direction_mₑ": {"normal to the bc plane": 1.8, "along b": 1.8, "along c": 3.0}, "hole_density_of_states_mass_mₑ": 2.0, "effective_density_of_valence_states_at_300_K_per_cm3": 7.3e+19, "valence_top_at": "Γ", "distance_to_the_next_valence_band_eV": 0.12}, "structure": {"cell": {"a": 7.617, "b": 12.603, "c": 6.337, "beta": 109.69}, "sites": [["Cs", "4a", 0, 0.1644, 0], ["Al", "4a", 0.0463, 0.4806, 0.6166], ["S", "4a", 0.2164, 0.4251, 0.9582], ["S", "4a", 0.2917, 0.0772, 0.6167], ["S", "4a", 0.4395, 0.1655, 0.9058]], "relaxed_in": "r²SCAN+rVV10", "starting_structure": "a calculated one from the Alexandria database"}, "ground_state": {"method": "r²SCAN+rVV10", "program": "dft", "energy_above_hull_meV_per_atom": 30, "magnetic_order": "none"}, "notes_on_the_results": {"notes": ["The remaining notes are on the crystal's structure and ground state.", "Another structure of this formula, one built by analogy with a form of CsGaS₃, in space group P2_1/c, lies 9 meV per atom below the crystal."]}, "run_times": {"this_property": ["r²SCAN+rVV10 single point with band energies, 5 runs (10 atoms, 30 k-points): from 4 s (bands at 64 k-points) to 28 s (bands at 320 k-points) on 16 vCPUs, summing to 82 s.", "r²SCAN+rVV10 single point with band energies, 2 runs (10 atoms, 30 k-points): 7 s (bands at 1 k-point) and 11 s (bands at 19 k-points) on 4 vCPUs (Intel Xeon).", "BoltzTraP2, band interpolation and Boltzmann transport (10 atoms, 4 bands, 590 irreducible k-points): 26 s on 4 vCPUs (AMD EPYC).", "Together these used 25 vCPU-minutes."]}}